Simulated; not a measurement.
{"material": "NbCr₂ on O-terminated diamond(001)", "family": "contacts to diamond", "design": {"semiconductor": "diamond", "face": "(001)", "contact": "NbCr2", "termination": "O"}, "name": "NbCr₂ on O-terminated diamond(001)", "semiconductor": "diamond", "semiconductor_face": "(001)", "contact": "NbCr2", "contact_structure": "relaxed from COD 1524739", "contact_space_group": "Fd-3m", "spin": "none, so any magnetic order is left out", "terminating_element": "O", "segregated_element": null, "method": "Periodic cells of alternating semiconductor and contact, each with two interfaces and its own orientation of the contact, which takes the strain. The learned potential PET-MAD chose each cell's endings and arrangement. Our DFT code then relaxed all but the semiconductor's middle in r²SCAN (PAW, 480 eV). A barrier joins r²SCAN's Fermi level to the bulk's HSE06 band edges through the electrostatic potential in that middle, with spin–orbit coupling in the valence edge. It and the interface energy are means of the cell's two interfaces. The interface energy is against the bulk semiconductor and the strained contact, whose strain energy is the learned potential's, at the chemical potentials given, which are in the middle of any range that is left free, and against the pure element for any added atoms. That with no reservoir has each cell at the potentials that favour it least, of those that the two crystals allow. A relaxation has settled once its forces are under 0.12 eV/Å and the next step promises under 0.03 eV, or once they are under 0.35 eV/Å and two steps have gained under 0.03 eV.", "check_against_measurements": {"summary": "This method failed its comparison with measurements on such contacts. Against published hole barriers of 38 contacts on bare or terminated diamond, it was 0.62 eV off (root mean square), and 0.31 eV too high on average. The difference between two contacts or terminations was 0.66 eV off, which ties with the 0.67 eV of predicting none. Compounds and interface energies are unchecked. That comparison came before terminated faces were made to keep their order, and a rerun of most of those cases was no better. The calculated gap is 5.30 eV, against a measured 5.47 (as quoted by Baumann and Nemanich, Journal of Applied Physics 83, 2072, 1998). So these values are this method's, and aren't known to be a real contact's.", "properties": {}}, "notes": ["with one cell, the barrier is that of the arrangement found, and another search could give a different one", "the interface energy includes the added atoms' binding, against their own gas or crystal, so it can be negative", "every interface is clean and at 0 K; the search lets the outer 3 to 4 Å of each crystal mix, which for a reactive metal can take up most or all of the contact, as that may be only 11 Å thick", "the search is short and can miss the lowest arrangement, and the barriers have no image lowering or band bending", "the k-mesh is shifted to leave out the zone's centre, so states at a band's very edge aren't sampled; a negative barrier means that the Fermi level lies in the band, and its size is rough", "VASP supplied the band edges' small steps from the k-mesh to the true extrema, and the spin–orbit shift", "each face has one terminating atom for each of its outer atoms, and the search favoured arrangements that keep that layer on it under the contact"], "electron_barrier_eV": 3.07, "hole_barrier_eV": 2.23, "hse06_band_gap_eV": 5.3, "interface_energy_J_per_m2": -4.08, "interface_energy_with_no_reservoir_J_per_m2": -4.06, "values_are": "means over the cells", "cells_without_a_result": 0, "barrier_standard_error_eV": 0.52, "barrier_standard_error_is": "from the 0.52 eV by which such a contact's cells usually scatter", "chemical_potentials_against_the_elements_eV": {"C": 0.0, "Nb": -0.04, "Cr": -0.02}, "cells": [{"contact_face": "(100)", "contact_strains_percent": [3.0, 3.0], "area_angstrom2": 25.4, "formula": "C88Cr16Nb9O8", "electron_barrier_eV": 3.07, "hole_barrier_eV": 2.23, "interface_energy_J_per_m2": -4.08, "k_mesh": [6, 6, 1], "largest_force_eV_per_angstrom": 0.283, "relaxation_settled": true, "thickest_mixed_layer_angstrom": 0.0, "contact_atoms": 25, "contact_atoms_over_3.6_angstrom_from_the_semiconductors": 19, "structure_from_the_learned_potential": {"lattice_angstrom": [[5.035, 0.0, 0.0], [0.0, 5.035, 0.0], [-2.522, -1.272, 36.265]], "species": ["Cr", "Cr", "Nb", "Cr", "Cr", "Nb", "O", "O", "O", "O", "C", "C", "C", "C", "C", "C", "C", "C", "C", "C", "C", "C", "C", "C", "C", "C", "C", "C", "C", "C", "C", "C", "C", "C", "C", "C", "C", "C", "C", "C", "C", "C", "C", "C", "C", "C", "C", "C", "C", "C", "C", "C", "C", "C", "C", "C", "C", "C", "C", "C", "C", "C", "C", "C", "C", "C", "C", "C", "C", "C", "C", "C", "C", "C", "C", "C", "C", "C", "C", "C", "C", "C", "C", "C", "C", "C", "C", "C", "C", "C", "C", "C", "C", "C", "C", "C", "C", "C", "O", "O", "O", "O", "Nb", "Cr", "Cr", "Nb", "Cr", "Cr", "Nb", "Cr", "Cr", "Nb", "Cr", "Cr", "Nb", "Cr", "Cr", "Nb", "Cr", "Cr", "Nb"], "cartesian_positions_angstrom": [[1.265, 2.52, -13.484], [3.766, 2.518, -13.483], [5.034, -0.002, -12.867], [2.517, 3.998, -11.699], [2.516, 1.038, -11.698], [5.037, 2.513, -11.088], [3.735, 1.239, -10.152], [1.299, 1.234, -10.152], [1.298, 3.789, -10.151], [3.733, 3.78, -10.15], [1.707, 1.25, -8.829], [1.707, 3.774, -8.829], [3.33, 1.256, -8.827], [3.328, 3.768, -8.826], [1.348, 2.512, -8.019], [3.701, 2.512, -8.007], [3.689, -0.006, -8.012], [1.344, -0.007, -8.011], [0.011, 2.512, -7.204], [5.034, -0.002, -7.205], [2.518, 2.513, -7.033], [2.517, -0.004, -7.025], [5.031, 1.255, -6.277], [5.036, 3.774, -6.284], [2.518, 3.771, -6.173], [2.521, 1.256, -6.174], [1.244, 1.259, -5.338], [3.791, 1.257, -5.332], [1.241, 3.772, -5.337], [3.795, 3.773, -5.338], [1.246, 2.516, -4.449], [3.79, 2.516, -4.447], [1.246, -0.003, -4.452], [3.788, -0.004, -4.45], [2.518, 2.518, -3.561], [2.518, 0.0, -3.561], [0.0, 2.518, -3.561], [0.0, 0.0, -3.561], [2.518, 3.777, -2.67], [2.518, 1.259, -2.67], [0.0, 3.777, -2.67], [0.0, 1.259, -2.67], [3.777, 1.259, -1.78], [3.777, 3.777, -1.78], [1.259, 1.259, -1.78], [1.259, 3.777, -1.78], [3.777, 2.518, -0.89], [3.777, 5.036, -0.89], [1.259, 2.518, -0.89], [1.259, 5.036, -0.89], [0.0, 0.0, 0.0], [0.0, 2.518, 0.0], [2.518, 0.0, 0.0], [2.518, 2.518, 0.0], [0.0, 1.259, 0.89], [0.0, 3.777, 0.89], [2.518, 1.259, 0.89], [2.518, 3.777, 0.89], [1.259, 3.777, 1.78], [1.259, 1.259, 1.78], [3.777, 3.777, 1.78], [3.777, 1.259, 1.78], [1.259, 0.0, 2.67], [1.259, 2.518, 2.67], [3.777, 0.0, 2.67], [3.777, 2.518, 2.67], [2.518, 2.518, 3.561], [2.518, 0.0, 3.561], [5.036, 2.518, 3.561], [5.036, 0.0, 3.561], [2.517, 3.776, 4.449], [2.511, 1.259, 4.445], [-0.005, 3.777, 4.458], [5.03, 1.258, 4.459], [1.269, 1.262, 5.341], [1.269, 3.784, 5.338], [3.761, 3.781, 5.346], [3.755, 1.263, 5.338], [1.269, 0.005, 6.234], [1.265, 2.523, 6.231], [3.753, 5.043, 6.235], [3.751, 2.518, 6.234], [5.029, 5.036, 7.067], [-0.009, 2.522, 7.071], [2.508, 2.519, 7.175], [2.51, 5.034, 7.177], [5.032, 3.783, 7.924], [5.025, 1.257, 7.928], [2.513, 3.774, 8.103], [2.511, 1.26, 8.101], [3.859, 3.776, 8.903], [1.167, 3.782, 8.906], [1.169, 1.261, 8.91], [3.852, 1.262, 8.914], [4.211, 2.525, 9.72], [4.213, 5.033, 9.722], [0.813, -0.001, 9.723], [0.811, 2.525, 9.721], [1.238, 2.532, 11.032], [1.246, 5.014, 11.029], [3.794, 5.022, 11.035], [3.784, 2.537, 11.031], [2.513, 1.259, 11.979], [1.04, 3.775, 12.556], [3.987, 3.774, 12.556], [5.028, 1.253, 13.735], [2.509, 5.012, 14.353], [2.51, 2.523, 14.354], [5.028, 3.768, 15.222], [3.766, 1.248, 16.046], [1.256, 1.249, 16.048], [2.51, 3.767, 16.863], [5.028, 2.503, 17.732], [5.028, 5.028, 17.734], [2.51, 1.249, 18.563], [1.256, 3.765, 19.393], [3.766, 3.766, 19.393], [5.028, 1.248, 20.265], [2.512, 5.028, 21.079], [2.511, 2.502, 21.078], [5.029, 3.766, 21.895]]}, "structure_relaxed_in_r2scan": {"lattice_angstrom": [[5.035, 0.0, 0.0], [0.0, 5.035, 0.0], [-2.531, -1.266, 36.125]], "species": ["Cr", "Cr", "Nb", "Cr", "Cr", "Nb", "O", "O", "O", "O", "C", "C", "C", "C", "C", "C", "C", "C", "C", "C", "C", "C", "C", "C", "C", "C", "C", "C", "C", "C", "C", "C", "C", "C", "C", "C", "C", "C", "C", "C", "C", "C", "C", "C", "C", "C", "C", "C", "C", "C", "C", "C", "C", "C", "C", "C", "C", "C", "C", "C", "C", "C", "C", "C", "C", "C", "C", "C", "C", "C", "C", "C", "C", "C", "C", "C", "C", "C", "C", "C", "C", "C", "C", "C", "C", "C", "C", "C", "C", "C", "C", "C", "C", "C", "C", "C", "C", "C", "O", "O", "O", "O", "Nb", "Cr", "Cr", "Nb", "Cr", "Cr", "Nb", "Cr", "Cr", "Nb", "Cr", "Cr", "Nb", "Cr", "Cr", "Nb", "Cr", "Cr", "Nb"], "cartesian_positions_angstrom": [[1.276, 2.521, -13.45], [3.741, 2.521, -13.451], [5.027, 0.004, -12.846], [2.51, 4.062, -11.693], [2.51, 0.98, -11.695], [5.029, 2.521, -11.12], [3.729, 1.254, -10.158], [1.293, 1.255, -10.157], [1.291, 3.789, -10.157], [3.732, 3.79, -10.158], [1.706, 1.264, -8.838], [1.704, 3.777, -8.836], [3.324, 1.262, -8.835], [3.323, 3.781, -8.836], [1.336, 2.52, -8.02], [3.696, 2.522, -8.021], [3.699, 0.003, -8.019], [1.338, 0.003, -8.024], [-0.001, 2.517, -7.209], [5.039, -0.002, -7.209], [2.516, 2.524, -7.04], [2.515, 0.003, -7.039], [5.034, 1.258, -6.283], [5.037, 3.774, -6.279], [2.519, 3.781, -6.18], [2.518, 1.264, -6.183], [1.246, 1.261, -5.34], [3.788, 1.263, -5.34], [1.249, 3.774, -5.337], [3.789, 3.776, -5.338], [1.245, 2.517, -4.448], [3.79, 2.518, -4.449], [1.246, 0.001, -4.452], [3.789, 0.003, -4.454], [2.518, 2.518, -3.561], [2.518, 0.0, -3.561], [0.0, 2.518, -3.561], [0.0, 0.0, -3.561], [2.518, 3.777, -2.67], [2.518, 1.259, -2.67], [0.0, 3.777, -2.67], [0.0, 1.259, -2.67], [3.777, 1.259, -1.78], [3.777, 3.777, -1.78], [1.259, 1.259, -1.78], [1.259, 3.777, -1.78], [3.777, 2.518, -0.89], [3.777, 5.036, -0.89], [1.259, 2.518, -0.89], [1.259, 5.036, -0.89], [0.0, 0.0, 0.0], [0.0, 2.518, 0.0], [2.518, 0.0, 0.0], [2.518, 2.518, 0.0], [0.0, 1.259, 0.89], [0.0, 3.777, 0.89], [2.518, 1.259, 0.89], [2.518, 3.777, 0.89], [1.259, 3.777, 1.78], [1.259, 1.259, 1.78], [3.777, 3.777, 1.78], [3.777, 1.259, 1.78], [1.259, 0.0, 2.67], [1.259, 2.518, 2.67], [3.777, 0.0, 2.67], [3.777, 2.518, 2.67], [2.518, 2.518, 3.561], [2.518, 0.0, 3.561], [5.036, 2.518, 3.561], [5.036, 0.0, 3.561], [2.515, 3.775, 4.45], [2.518, 1.261, 4.447], [-0.009, 3.78, 4.459], [5.031, 1.255, 4.456], [1.269, 1.259, 5.336], [1.265, 3.779, 5.341], [3.758, 3.779, 5.35], [3.761, 1.264, 5.342], [1.272, 0.004, 6.231], [1.265, 2.517, 6.229], [3.757, 5.043, 6.237], [3.756, 2.517, 6.239], [5.034, 5.039, 7.07], [-0.004, 2.517, 7.077], [2.506, 2.514, 7.177], [2.511, 5.041, 7.182], [5.027, 3.781, 7.925], [5.027, 1.258, 7.938], [2.514, 3.776, 8.099], [2.512, 1.262, 8.11], [3.851, 3.776, 8.911], [1.172, 3.779, 8.907], [1.172, 1.256, 8.922], [3.848, 1.26, 8.926], [4.213, 2.525, 9.736], [4.207, 5.029, 9.734], [0.805, -0.008, 9.736], [0.811, 2.526, 9.731], [1.238, 2.535, 11.035], [1.236, 5.025, 11.037], [3.771, 5.024, 11.034], [3.778, 2.531, 11.036], [2.505, 1.262, 12.005], [0.951, 3.779, 12.553], [4.053, 3.779, 12.552], [5.019, 1.26, 13.744], [2.501, 5.002, 14.325], [2.501, 2.55, 14.325], [5.016, 3.775, 15.22], [3.756, 1.256, 16.023], [1.239, 1.256, 16.023], [2.497, 3.773, 16.825], [5.014, 2.513, 17.68], [5.014, 5.034, 17.68], [2.496, 1.255, 18.498], [1.238, 3.773, 19.319], [3.753, 3.773, 19.32], [5.013, 1.255, 20.172], [2.495, 5.031, 20.974], [2.495, 2.514, 20.974], [5.013, 3.772, 21.773]]}}], "run_times": ["structure search with the learned potential PET-MAD (121 atoms): 1,050 s on 16 vCPUs (AMD EPYC).", "r²SCAN relaxation in our DFT code (121 atoms): 269 s on 16 vCPUs (AMD EPYC).", "r²SCAN single point in our DFT code (121 atoms): 646 s on 16 vCPUs (Intel Xeon)."]}